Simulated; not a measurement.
{"formula": "Bi2MnRuO8", "space_group": "Cmmm", "property": "phonon spectrum", "method": {"name": "harmonic phonons by finite displacements in r²SCAN+U", "program": "The DFT code for the forces and phonopy 4.13 for the interpolation, with our own scripts for the force constants and sums", "known_error": "In our tests on crystals that r²SCAN makes magnetic metals, the highest optical frequency at Γ, without any longitudinal shift, was typically 4% from the measured one and at worst 19% (12 crystals), but it gave a stable ferromagnet (hcp Co) a large imaginary mode in two programs."}, "notes": ["The force constants are from frozen waves at 6 distinct wavevectors, on a superlattice that is at least 9 Å across. The softest waves were calculated again with more k-points.", "The electrons are smeared by 0.15 eV, which weakens any anomaly that comes from the Fermi surface.", "The sums over the modes are given whether or not the crystal survives to each temperature, and leave out anharmonicity, thermal expansion, the electrons' part and the spins' part.", "The k-points can move a metal's low modes far: in our tests a denser mesh raised one by half in one metal, and made a large imaginary one real in another.", "An instability that the Fermi surface causes between the calculated wavevectors could be missed, as could a weak one to a uniform strain.", "The Debye temperature is that of a Debye spectrum with the same mean frequency, and can lie far from the usual one, which rests on the sound waves.", "Wavevectors q are in the reciprocal axes of the conventional cell.", "The vibrations are calculated without spin–orbit coupling, which can shift them with such heavy atoms.", "The remaining notes are on the crystal's structure and ground state.", "The magnetic orders were compared without spin–orbit coupling, which is strong on Ru, and can change which is lowest.", "r²SCAN+U can choose the wrong magnetic order, or give one to a crystal that really has none."], "caution": "Some of these results are doubtful; see the notes after them.", "structure": {"cell": {"a": 6.654, "b": 6.71, "c": 6.709}, "sites": [["Bi", "4k", 0, 0, 0.2491], ["Mn", "2b", 0.5, 0, 0], ["Ru", "2c", 0.5, 0, 0.5], ["O", "4g", 0.2081, 0, 0], ["O", "4h", 0.2103, 0, 0.5], ["O", "8n", 0, 0.3193, 0.2618]], "relaxed_in": "r²SCAN+U (U = 1.7 eV on Mn)", "starting_structure": "a calculated one from the Alexandria database"}, "values": {"has_imaginary_modes": false, "highest_frequency_cm-1": 668, "optical_frequencies_at_gamma_cm-1": [66, 107, 108, 138, 142, 198, 198, 210, 220, 235, 239, 240, 255, 257, 272, 310, 334, 335, 382, 386, 391, 407, 437, 444, 471, 474, 486, 489, 506, 524, 588, 590, 626], "frequencies_at_zone_boundary_cm-1": {"q = (0, 0, 1/2)": [26, 66, 71, 76, 133, 145, 151, 185, 191, 193, 197, 204, 212, 214, 216, 225, 301, 307, 309, 323, 326, 374, 379, 389, 420, 430, 450, 451, 456, 498, 510, 513, 520, 583, 586, 626], "q = (1, 0, 0)": [41, 69, 73, 79, 124, 124, 137, 184, 189, 193, 199, 209, 211, 229, 230, 239, 254, 269, 297, 310, 376, 377, 378, 410, 435, 439, 451, 454, 478, 482, 491, 512, 522, 543, 564, 668], "q = (1, 0, 1/2)": [57, 68, 82, 91, 155, 158, 160, 180, 182, 184, 187, 199, 204, 206, 240, 254, 257, 275, 325, 339, 347, 355, 382, 399, 417, 417, 433, 460, 466, 502, 509, 512, 521, 522, 567, 667], "q = (1/2, 1/2, 0)": [65, 68, 108, 115, 132, 132, 136, 151, 161, 164, 167, 169, 210, 221, 248, 258, 261, 272, 288, 302, 341, 370, 392, 394, 415, 426, 435, 454, 462, 507, 509, 523, 546, 558, 560, 638], "q = (1/2, 1/2, 1/2)": [68, 96, 106, 112, 114, 122, 135, 150, 175, 180, 194, 207, 224, 233, 240, 242, 269, 282, 292, 304, 304, 343, 372, 379, 414, 440, 455, 462, 464, 499, 504, 520, 545, 554, 563, 641]}, "dispersion_cm-1": {"(ζ, 0, 0)": {"ζ = 0": [0, 0, 0, 66, 107, 108, 138, 142, 198, 198, 210, 220, 235, 239, 240, 255, 257, 272, 310, 334, 335, 382, 386, 391, 407, 437, 444, 471, 474, 486, 489, 506, 524, 588, 590, 626], "ζ = 1/2*": [60, 69, 74, 100, 129, 132, 135, 156, 157, 174, 188, 195, 209, 231, 256, 260, 272, 283, 289, 322, 338, 384, 391, 395, 401, 437, 437, 453, 461, 485, 492, 507, 534, 559, 574, 640], "ζ = 1": [41, 69, 73, 79, 124, 124, 137, 184, 189, 193, 199, 209, 211, 229, 230, 239, 254, 269, 297, 310, 376, 377, 378, 410, 435, 439, 451, 454, 478, 482, 491, 512, 522, 543, 564, 668]}, "(0, ζ, 0)": {"ζ = 0": [0, 0, 0, 66, 107, 108, 138, 142, 198, 198, 210, 220, 235, 239, 240, 255, 257, 272, 310, 334, 335, 382, 386, 391, 407, 437, 444, 471, 474, 486, 489, 506, 524, 588, 590, 626], "ζ = 1/2*": [50, 53, 57, 101, 123, 131, 138, 143, 157, 210, 212, 212, 217, 217, 238, 251, 261, 262, 285, 287, 362, 363, 387, 408, 418, 436, 450, 457, 478, 483, 511, 523, 530, 563, 578, 652], "ζ = 1": [41, 69, 73, 79, 124, 124, 137, 184, 189, 193, 199, 209, 211, 229, 230, 239, 254, 269, 297, 310, 376, 377, 378, 410, 435, 439, 451, 454, 478, 482, 491, 512, 522, 543, 564, 668]}, "(0, 0, ζ)": {"ζ = 0": [0, 0, 0, 66, 107, 108, 138, 142, 198, 198, 210, 220, 235, 239, 240, 255, 257, 272, 310, 334, 335, 382, 386, 391, 407, 437, 444, 471, 474, 486, 489, 506, 524, 588, 590, 626], "ζ = 1/4*": [24, 42, 71, 78, 86, 123, 156, 169, 192, 195, 201, 211, 218, 223, 234, 245, 278, 291, 324, 326, 331, 370, 381, 390, 423, 431, 437, 462, 467, 495, 501, 507, 524, 585, 588, 626], "ζ = 1/2": [26, 66, 71, 76, 133, 145, 151, 185, 191, 193, 197, 204, 212, 214, 216, 225, 301, 307, 309, 323, 326, 374, 379, 389, 420, 430, 450, 451, 456, 498, 510, 513, 520, 583, 586, 626]}}, "density_of_states": {"bin_width_cm-1": 40, "percent_of_modes": [0, 6, 6, 8, 10, 10, 8, 7, 5, 6, 7, 7, 8, 4, 4, 1, 2]}, "mean_frequency_cm-1": 312, "mean_frequency_by_element_cm-1": {"Bi": 133, "Mn": 233, "Ru": 235, "O": 376}, "debye_temperature_of_the_mean_frequency_K": 598, "widest_gap_cm-1": 36, "branch_groups": [{"branches": 35, "range_cm-1": [0, 590], "kinetic_energy_percent": {"O": 66, "Bi": 17}}, {"branches": 1, "range_cm-1": [626, 668], "kinetic_energy_percent": {"O": 99}}], "zero_point_energy_meV_per_atom": 57.9, "vibrational_free_energy_meV_per_atom": {"50 K": 58, "100 K": 56, "200 K": 46, "298 K": 27, "600 K": -67, "1000 K": -249}, "vibrational_entropy_J_per_K_mol_atoms": {"50 K": 1.6, "100 K": 5.6, "200 K": 14.3, "298 K": 21.7, "600 K": 37.2, "1000 K": 49.5}, "isochoric_heat_capacity_J_per_K_mol_atoms": {"50 K": 3.3, "100 K": 8.8, "200 K": 16.5, "298 K": 20.2, "600 K": 23.6, "1000 K": 24.4}, "isochoric_specific_heat_at_298_K_J_per_g_K": 0.345, "mean_on_site_force_constant_N_per_m": {"Bi": 303, "Mn": 208, "Ru": 406, "O": 153}, "rms_displacement_along_one_axis_at_298_K_Å": null, "rms_displacement_along_one_axis_at_0_K_Å": null, "rms_displacement_by_axis_at_298_K_Å": null}, "ground_state": {"method": "r²SCAN+U", "program": "dft", "energy_above_hull_meV_per_atom": 141, "magnetic_order": "antiferromagnetic", "kind_of_order_is_decided_in_this_method": false}, "notes_on_the_results": {"notes": ["No mode is imaginary at the wavevectors that were calculated. Between them the interpolation dips to 8i cm⁻¹ in a few modes, which is probably its own error.", "The zone's boundary is listed only where a wave doubles the cell. The softest mode there has 60% of its kinetic energy on Bi, 27% on Ru and 12% on O, and moves the atoms mostly along b. Ru moves furthest.", "The displacements are unsettled and may be far off, and the sums at 50 to 200 K are less sure than the rest, since they rest on the longest waves, which the interpolation makes too soft.", "It's calculated as a metal, without LO–TO splitting, so if the real crystal has a gap, the top of each band of modes may be too low.", "The forces are those of its calculated antiferromagnetic order at 0 K.", "The dispersion's lines are in the reciprocal axes of the conventional cell, and run from Γ up to the wave that doubles the primitive cell. A point with * is interpolated, which is least sure for the lowest branches, and can make a real mode imaginary. On a superlattice under 10 Å across, a low mode with * can be off by half or more, as one was in our test of HfVGe. Here the interpolation may well make the lowest modes too soft.", "The remaining notes are on the crystal's structure and ground state.", "The crystal comes out as a metal with its U, which suits insulators: a U favours moments, and an order of charges or orbitals that would open a gap can be missed."]}, "run_times": {"this_property": ["r²SCAN+U single point, 62 runs (spin-polarised): from 41 s (24 atoms, 256 k-points) to 11 min (48 atoms, 300 k-points) on 16 vCPUs, summing to 4.0 h.", "phonopy, phonon spectrum and thermal properties from given force constants (12 atoms): 1 s on 4 vCPUs (AMD EPYC).", "phonopy, phonon density of states from given force constants (12 atoms): 1 s on 4 vCPUs (AMD EPYC).", "phonopy, phonon dispersion from given force constants (12 atoms): 1 s on 4 vCPUs (AMD EPYC).", "Together these used 64 vCPU-hours."]}}